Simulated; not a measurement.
{"material": "amorphous Ge₃₇In₁₈Se₄₅", "family": "selector and phase-change alloys", "design": {"base": "Se", "second": "Ge", "second_percent": 37, "third": "In", "third_percent": 18, "fourth": null, "fourth_percent": 0}, "nominal_atomic_percent": {"Ge": 37.0, "In": 18.0, "Se": 45.0}, "method": "One cell of this glass, which learned potentials quenched from the melt and DFT then relaxed. One cell's values scatter about the glass's. The melts were cooled under a load, which was chosen to bring six trial glasses near their measured densities. So fast a quench leaves more disorder than a real glass has, and the composition may really crystallise or unmix. VASP then calculated the cells in r²SCAN+rVV10 at one k-point, without spin. A cell counts as relaxed if no force is over 0.15 eV/Å. A learned potential proposes how the ions follow a strain or a field, and directions in which it slides are pinned. That can leave one cell's modulus a fifth too high. The moduli are Voigt's averages, an upper bound. Neighbours are counted within 0.4 Å of the sum of their covalent radii but not across four-membered rings, and their means are over the atoms. The mean bond length averages each kind of bond's median. The formation energy is from the elements' crystals and molecules, whose runs had their own cutoff and k-meshes, with no correction. The electrons' responses are plain r²SCAN's. The spectrum is of independent electrons on a finer mesh, with the empty bands raised by HSE06's shift. Tauc's line is fitted where α is 100,000 to 400,000 per cm. The index is at 1550 nm, from that spectrum alone. The index leaves out the defects' absorption, below the Tauc gap or under 0.25 eV in r²SCAN. A nearly gapless cell's index can be a fifth from the others'.", "check_against_measurements": {"summary": "Against measurements on chalcogenide films and glasses, this method's mean error, and its root-mean-square error in a change, were: density 3% low and 4% (32 cases, and 1 with no value); Young's modulus 14% low and 20% (32 cases); index 7% high and 11% (18 cases); dielectric constant κ 4% high and 24% (8 cases, and 2 with no value); Tauc gap 22% low and 29% (27 cases). Over amorphous materials of all sorts, they were 1% high and 2% for 50 bond lengths, and 1% high and 13% for 53 coordination numbers. Between like materials the Tauc gap did no better than predicting no change. There were too few cases to judge dielectric constant κ. No formation energy or thermal conductivity was compared.", "properties": {"density": {"bar": "met", "least_change_taken_as_resolved": "10%"}, "Young's modulus": {"bar": "missed, with an error in a change of 20%, against a bar of 13% and 44% for predicting no change", "least_change_taken_as_resolved": "22%"}, "refractive index": {"bar": "missed, with an error in a change of 11%, against a bar of 3.5% and 22% for predicting no change", "least_change_taken_as_resolved": "13%"}, "mean bond length": {"bar": "missed, with an error in a change of 2.7% among films, against a bar of 2% and 22% for predicting no change", "least_change_taken_as_resolved": "4%"}, "mean coordination number": {"bar": "missed, with an error in a change of 13% (15% among films), against a bar of 10% and 69% for predicting no change", "least_change_taken_as_resolved": "17%"}}, "failed": {"Tauc gap, between like materials": "an error in a change of 29%, against a bar of 9% and 24% for predicting no change"}}, "atoms_in_the_cell": {"Ge": 37, "In": 18, "Se": 45}, "density_g_per_cm3": 5.201, "youngs_modulus_gpa": 34.249, "mean_coordination": 3.3, "mean_bond_length_angstrom": 2.587, "formation_energy_ev_per_atom": -0.226, "bulk_modulus_gpa": 29.301, "shear_modulus_gpa": 13.12, "failures": [], "structure_from_the_learned_potential": {"cubic_cell_side_angstrom": 13.927, "positions_angstrom": {"Ge": [[1.989, 12.773, 8.304], [0.155, 11.646, 7.099], [5.642, 8.71, 4.023], [8.485, 5.301, 7.604], [6.49, 2.079, 3.356], [10.921, 11.114, 5.463], [13.092, 4.853, 7.816], [4.373, 12.036, 9.089], [1.374, 2.795, 10.472], [4.22, 7.366, 2.096], [0.496, 5.876, 2.258], [7.126, 12.55, 1.608], [12.549, 10.2, 8.544], [2.316, 0.687, 11.602], [0.188, 8.512, 9.467], [12.444, 12.988, 5.878], [3.455, 5.215, 4.253], [7.658, 6.758, 12.119], [13.609, 3.734, 11.987], [9.226, 8.755, 2.069], [10.671, 2.491, 5.955], [2.935, 12.678, 13.226], [11.451, 5.109, 11.44], [1.115, 1.568, 0.87], [13.108, 13.111, 3.548], [0.628, 6.068, 6.38], [10.856, 4.896, 6.725], [10.932, 10.381, 3.09], [12.036, 5.054, 2.88], [9.55, 9.99, 13.668], [8.689, 3.169, 8.96], [2.548, 6.357, 7.869], [4.6, 13.066, 1.279], [1.299, 5.196, 13.174], [2.856, 4.715, 9.862], [11.971, 0.917, 7.36], [5.916, 7.01, 10.259]], "In": [[0.084, 2.307, 8.258], [3.012, 10.062, 12.187], [0.952, 11.207, 3.201], [4.46, 1.756, 7.915], [7.534, 9.473, 6.965], [11.281, 2.518, 3.309], [13.435, 8.16, 5.194], [6.708, 5.081, 5.633], [2.885, 1.39, 3.841], [6.025, 9.515, 13.668], [10.183, 1.135, 11.815], [5.951, 12.507, 4.606], [5.598, 2.999, 12.042], [8.784, 0.199, 3.532], [8.904, 4.341, 1.082], [13.524, 11.655, 12.173], [10.329, 10.495, 10.099], [8.323, 13.412, 8.25]], "Se": [[9.717, 8.344, 11.878], [5.663, 13.384, 7.35], [6.905, 4.48, 2.837], [7.867, 11.013, 9.402], [11.258, 12.568, 2.116], [5.062, 3.947, 9.193], [0.344, 7.129, 0.225], [11.352, 9.073, 6.778], [4.382, 6.517, 6.262], [1.343, 4.212, 5.096], [5.328, 9.342, 11.086], [2.469, 8.577, 8.783], [5.131, 10.127, 5.955], [8.336, 4.461, 12.393], [0.568, 13.367, 10.325], [13.043, 1.959, 13.498], [5.063, 2.869, 5.339], [2.083, 7.366, 3.472], [2.107, 0.915, 6.97], [8.672, 11.714, 5.903], [10.836, 13.584, 9.066], [1.366, 10.15, 5.68], [13.058, 9.21, 2.728], [1.993, 4.121, 1.368], [8.096, 7.441, 8.741], [7.592, 1.453, 10.206], [10.998, 3.227, 9.797], [10.91, 5.996, 1.02], [4.378, 0.267, 10.398], [10.919, 11.779, 12.422], [7.688, 7.685, 4.811], [13.734, 1.445, 3.182], [7.185, 10.257, 2.59], [3.27, 5.914, 11.922], [7.611, 11.565, 13.192], [0.813, 12.376, 0.432], [4.834, 1.583, 1.498], [0.464, 9.195, 11.784], [3.672, 9.564, 0.877], [9.752, 1.887, 1.292], [8.457, 1.947, 6.743], [6.998, 7.228, 0.402], [3.376, 12.369, 3.305], [11.036, 6.299, 4.708], [13.422, 6.151, 9.883]]}}, "structure_relaxed_by_dft": {"cubic_cell_side_angstrom": 13.843, "positions_angstrom": {"Ge": [[2.002, 12.578, 8.435], [0.129, 11.519, 7.228], [5.403, 8.176, 4.263], [8.55, 5.312, 7.396], [6.454, 1.973, 3.121], [10.947, 10.991, 5.416], [13.139, 5.057, 7.95], [4.459, 11.919, 9.164], [1.574, 2.851, 10.208], [4.15, 7.267, 2.078], [0.563, 5.79, 2.157], [7.069, 12.521, 1.519], [12.25, 10.198, 8.572], [2.329, 0.828, 11.681], [13.549, 8.621, 9.885], [12.462, 12.889, 5.871], [3.446, 4.656, 4.181], [7.651, 6.816, 11.985], [13.604, 3.553, 11.737], [8.86, 8.707, 2.176], [10.783, 2.594, 5.865], [2.953, 12.417, 12.975], [11.42, 4.989, 11.491], [1.149, 1.162, 0.57], [13.088, 12.942, 3.527], [1.017, 6.284, 6.751], [10.962, 4.993, 6.695], [10.864, 10.185, 3.098], [12.08, 5.022, 2.79], [9.482, 10.276, 13.637], [8.749, 3.173, 8.711], [3.049, 6.973, 8.144], [4.528, 12.952, 1.219], [1.359, 4.95, 13.069], [2.843, 4.939, 9.735], [12.043, 1.011, 7.25], [5.868, 7.005, 10.135]], "In": [[0.345, 2.464, 7.927], [2.606, 9.645, 12.073], [1.01, 11.018, 3.255], [4.423, 1.675, 7.973], [7.564, 9.415, 6.896], [11.325, 2.488, 3.237], [13.481, 7.97, 5.222], [6.926, 4.859, 5.324], [2.822, 1.449, 3.815], [5.876, 9.451, 13.682], [9.896, 1.419, 11.756], [5.911, 12.307, 4.563], [5.422, 3.125, 11.865], [8.695, 0.13, 3.524], [8.885, 4.324, 0.971], [13.19, 11.978, 12.081], [10.086, 10.438, 10.144], [8.332, 13.359, 8.121]], "Se": [[9.714, 8.406, 11.927], [5.658, 13.255, 7.299], [6.798, 4.423, 2.645], [7.703, 10.983, 9.284], [11.16, 12.414, 2.157], [5.023, 4.024, 8.944], [0.416, 6.957, 0.103], [11.306, 8.961, 6.739], [4.707, 6.265, 5.741], [1.393, 4.162, 5.6], [5.24, 9.171, 11.066], [2.013, 8.915, 9.403], [5.111, 9.901, 6.014], [8.275, 4.455, 12.232], [0.571, 13.522, 10.263], [12.955, 1.697, 13.153], [5.157, 2.686, 5.26], [2.063, 7.103, 3.533], [2.188, 0.645, 6.873], [8.697, 11.609, 5.816], [10.842, 13.676, 8.961], [1.393, 10.062, 5.805], [13.025, 9.047, 2.721], [1.922, 3.941, 1.387], [8.142, 7.386, 8.6], [7.488, 1.577, 9.916], [11.021, 3.248, 9.653], [10.797, 6.079, 1.077], [4.391, 0.285, 10.419], [10.552, 12.153, 12.192], [7.822, 7.711, 4.548], [13.72, 1.331, 3.007], [6.881, 10.285, 2.506], [3.396, 5.725, 11.996], [7.362, 11.563, 13.008], [0.806, 12.337, 0.407], [4.646, 1.577, 1.416], [13.344, 9.379, 12.145], [3.503, 9.388, 0.982], [9.707, 1.856, 1.288], [8.545, 1.957, 6.525], [6.849, 7.094, 0.358], [3.345, 12.368, 3.341], [11.155, 6.315, 4.633], [13.296, 6.224, 10.12]]}}, "run_times": ["melt and quench on a learned NEP in LAMMPS, and an anneal on PET-MAD-S 1.6, 6 runs (100 atoms): 1,089 to 1,172 s each on 4 vCPUs (AMD EPYC).", "r²SCAN+rVV10 relaxation in VASP, 6 runs (100 atoms): 750 to 1,292 s each on 16 vCPUs (AMD EPYC, Intel Xeon).", "r²SCAN response to a field in VASP, 2 runs (100 atoms): 2,235 to 3,291 s each on 16 vCPUs (AMD EPYC).", "r²SCAN+rVV10 force constants in VASP, 2 runs (100 atoms): 507 to 877 s each on 16 vCPUs (AMD EPYC).", "r²SCAN+rVV10 elastic constants in VASP, 6 runs (100 atoms): 810 to 2,000 s each on 16 vCPUs (AMD EPYC, Intel Xeon).", "HSE06 levels in VASP, 4 runs (100 atoms): 125 to 706 s each on 16 vCPUs (AMD EPYC, Intel Xeon).", "r²SCAN optical spectrum in VASP, 4 runs (100 atoms): 316 to 595 s each on 16 vCPUs (AMD EPYC, Intel Xeon).", "r²SCAN response to a field in VASP, with no result, 2 runs: 86 to 139 s each on 16 vCPUs (AMD EPYC)."]}